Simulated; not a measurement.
{"formula": "Be3(PO4)2·2H2O", "space_group": "C2/c", "property": "electronic permittivity and Born charges", "method": {"name": "HSE06 perturbation theory, with the ions held, on the structure from r²SCAN", "program": "dft", "known_error": "In our tests of HSE06 on 19 crystals without moments, the electronic permittivity was typically 2% from the measured one, and at worst 35% too low, but no tested crystal was molecular or hydrogen-bonded."}, "notes": ["The indices and the reflectance, at normal incidence, hold well below the gap and above the vibrations, and the polarisability is by Clausius and Mossotti's relation. A single permittivity is a mean over directions, and the single index and the reflectance follow from the mean electronic permittivity. The principal indices are listed lowest first, and the birefringence is their spread.", "Tensors have x along a and y in the plane of a and b, and a Born tensor is that of the atom at its site's listed position, with a row for each direction of the field. An element's sites are numbered in the structure's order.", "The structure's stability wasn't tested in HSE06.", "The remaining notes are on the crystal's structure and ground state.", "The gap in r²SCAN is typically 20 to 30% too narrow, by our tests."], "values": {"electronic_permittivity": 2.39, "refractive_index": 1.55, "principal_refractive_indices": [1.542, 1.545, 1.555], "birefringence": 0.014, "reflectance_below_the_gap": 0.046, "electronic_polarisability_Å3_per_formula_unit": 13.1, "electronic_permittivity_tensor": [[2.38, 0, -0.01], [0, 2.42, 0], [-0.01, 0, 2.38]], "born_charges_e": [{"site": "Be1", "mean": 1.91, "tensor": [[2.36, 0, 0.3], [0, 1.73, 0], [0.19, 0, 1.64]]}, {"site": "Be2", "mean": 1.94, "tensor": [[1.77, 0.12, -0.08], [-0.17, 2.02, 0.12], [0.12, -0.16, 2.02]]}, {"site": "H1", "mean": 0.53, "tensor": [[0.39, 0, 0.07], [0.03, 0.69, -0.12], [0.04, -0.12, 0.5]]}, {"site": "H2", "mean": 0.66, "tensor": [[0.74, -0.36, -0.23], [-0.35, 0.63, 0.13], [-0.31, 0.22, 0.62]]}, {"site": "P", "mean": 3.49, "tensor": [[3.44, 0.19, 0.11], [-0.03, 3.46, -0.01], [0.16, -0.13, 3.57]]}, {"site": "O1", "mean": -1.02, "tensor": [[-1.0, 0.03, 0.23], [0.11, -1.06, 0.04], [0.24, 0.01, -0.98]]}, {"site": "O2", "mean": -1.6, "tensor": [[-2.19, -0.07, -0.65], [-0.07, -1.25, -0.02], [-0.57, -0.04, -1.35]]}, {"site": "O3", "mean": -1.66, "tensor": [[-1.4, 0.16, -0.19], [0.13, -1.3, -0.34], [-0.3, -0.41, -2.29]]}, {"site": "O4", "mean": -1.59, "tensor": [[-1.39, -0.49, 0.08], [-0.57, -2.23, 0.13], [0.04, 0.08, -1.13]]}, {"site": "O5", "mean": -1.71, "tensor": [[-1.53, -0.38, 0.52], [-0.46, -1.82, 0.08], [0.49, -0.04, -1.79]]}]}, "structure": {"cell": {"a": 15.95, "b": 4.57, "c": 9.531, "beta": 94.36}, "sites": [["Be", "4e", 0, 0.1941, 0.25], ["Be", "8f", 0.2479, 0.0498, 0.1575], ["H", "8f", 0.0651, 0.3904, 0.6878], ["H", "8f", 0.0916, 0.3403, 0.0945], ["P", "8f", 0.1551, 0.0464, 0.3965], ["O", "8f", 0.0462, 0.4254, 0.1458], ["O", "8f", 0.0663, 0.0158, 0.8336], ["O", "8f", 0.1668, 0.0782, 0.0456], ["O", "8f", 0.1757, 0.3706, 0.3941], ["O", "8f", 0.219, 0.1123, 0.8026]], "relaxed_in": "r²SCAN", "starting_structure": "a measured one from the Crystallography Open Database"}, "ground_state": {"method": "r²SCAN", "program": "dft", "energy_above_hull_meV_per_atom": 0, "magnetic_order": "none"}, "run_times": {"this_property": ["HSE06 single point (38 atoms, 12 k-points): 13 s on 16 vCPUs (AMD EPYC).", "HSE06 DFPT permittivity and Born charges with their ground state (38 atoms, 12 k-points, further k-points of its own for the field's response): 76 s on 16 vCPUs (AMD EPYC).", "Together these used 24 vCPU-minutes."]}}